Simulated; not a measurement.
{"formula": "Li3VO4·8H2O", "space_group": "P1", "property": "band gap", "method": {"name": "HSE06, without phonons or spin–orbit coupling, but for the values that name the coupling", "program": "dft"}, "notes": ["Coordinates of k are in the reciprocal axes of the conventional cell."], "values": {"band_gap_eV": 5.77, "gap_type": "direct", "valence_top_at": "zone-boundary point k = (0.5, 0.5, 0)", "conduction_bottom_at": "zone-boundary point k = (0.5, 0.5, 0)", "least_direct_gap_eV": 5.77, "band_gap_with_spin_orbit_eV": 5.77}, "structure": {"cell": {"a": 5.859, "b": 6.448, "c": 7.229, "alpha": 88.92, "beta": 89.54, "gamma": 88.95}, "sites": [["Li", "1a", 0, 0, 0], ["Li", "1a", 0.0929, 0.6165, 0.4833], ["Li", "1a", 0.5005, 0.1096, 0.7679], ["V", "1a", 0.5861, 0.4913, 0.2692], ["O", "1a", 0.0109, 0.4978, 0.7251], ["O", "1a", 0.0135, 0.911, 0.4967], ["O", "1a", 0.0862, 0.1641, 0.2063], ["O", "1a", 0.0871, 0.7135, 0.0332], ["O", "1a", 0.166, 0.1067, 0.7874], ["O", "1a", 0.4223, 0.5956, 0.4433], ["O", "1a", 0.523, 0.6169, 0.0643], ["O", "1a", 0.523, 0.2338, 0.25], ["O", "1a", 0.5633, 0.9733, 0.5354], ["O", "1a", 0.5668, 0.4042, 0.7547], ["O", "1a", 0.6655, -0.0041, 0.9816], ["O", "1a", 0.8719, 0.5117, 0.3106], ["H", "1a", 0.0373, 0.5794, 0.8374], ["H", "1a", 0.0469, 0.9996, 0.3866], ["H", "1a", 0.1147, 0.0334, 0.6757], ["H", "1a", 0.1188, 0.2533, 0.7661], ["H", "1a", 0.2513, 0.1968, 0.2172], ["H", "1a", 0.2521, 0.6789, 0.0523], ["H", "1a", 0.4992, 0.482, 0.6482], ["H", "1a", 0.4997, 0.8379, 0.5005], ["H", "1a", 0.538, 0.486, 0.8683], ["H", "1a", 0.541, 0.0693, 0.4269], ["H", "1a", 0.6115, 0.0846, 0.086], ["H", "1a", 0.6153, 0.8529, 0.0143], ["H", "1a", 0.8461, 0.9268, 0.5139], ["H", "1a", 0.8467, 0.4645, 0.73], ["H", "1a", 1.0018, 0.2916, 0.2442], ["H", "1a", 1.0032, 0.6399, 0.1337]], "relaxed_in": "r²SCAN+rVV10", "starting_structure": "a calculated one from the Materials Project"}, "ground_state": {"method": "r²SCAN+rVV10", "program": "dft", "energy_above_hull_meV_per_atom": 0, "band_gap_eV": 4.51, "magnetic_order": "none"}, "notes_on_the_results": {"notes": ["The conduction bands are as low at the zone-boundary point k = (0.5, 0.5, 0.5), to within 0.01 eV.", "Spin–orbit coupling doesn't change the gap in r²SCAN on this structure, and so is taken not to change HSE06's."], "on_the_method": {"known_error": "In our tests on 35 oxides of early transition metals to which it gave over 4 eV, HSE06's gap was always wider than the measured one, mostly an edge of absorption, by 1.0 eV on average."}}, "run_times": {"this_property": ["HSE06 single point with band energies (32 atoms, 24 k-points, bands at 7 k-points): 34 s on 16 vCPUs (AMD EPYC).", "r²SCAN single point, 2 runs (32 atoms): 8 s (36 k-points) and 16 s (144 k-points) on 16 vCPUs (AMD EPYC).", "r²SCAN single point with band energies, 2 runs (32 atoms, 36 k-points): 16 s (bands at 129 k-points) and 20 s (bands at 68 k-points) on 16 vCPUs.", "r²SCAN+SOC single point with band energies (32 atoms, 36 k-points, with a search for the band edges over many further k-points): 56 s on 16 vCPUs (AMD EPYC).", "Together these used 40 vCPU-minutes.", "Of these, the runs added for a study of the band edges with spin–orbit coupling (methods run: r²SCAN, r²SCAN+SOC) used 31 vCPU-minutes.", "A calculation may also rest on runs that weren't added for it."]}}